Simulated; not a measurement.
{"formula": "CaWO4", "space_group": "I4_1/a", "property": "the elastic constants, and the bulk, shear and Young's moduli", "method": {"name": "small strains, starting from the crystal as relaxed in BLYP", "program": "our DFT code", "run_in": "BLYP", "as_run": ["Our DFT code strained the relaxed crystal, in BLYP."], "in_general": "The cell is strained slightly along each independent direction, its atoms are relaxed, and the elastic constants are read from the stresses, in the ground state's own method and magnetic order. The moduli are Hill's means for a dense polycrystal at 0 K. They say how a perfect crystal gives at first, and nothing of when it yields or breaks. Our DFT code, VASP or ABINIT gives the forces and stresses, and our own scripts fit the constants to them. Outside our DFT code they also relax the atoms, and they correct VASP's stress for its cutoff."}, "notes": ["Our DFT code strained the relaxed crystal, in BLYP."], "structure": {"origin_choice": 2, "cell": {"a": 5.361, "c": 11.68}, "sites": [["Ca", "4a", 0, 0.25, 0.125], ["W", "4b", 0, 0.25, 0.625], ["O", "16f", 0.1459, 0.0071, 0.7093]], "relaxed_in": "BLYP", "starting_structure": "a measured one from the Crystallography Open Database"}, "values": {"bulk_modulus_in_GPa": 69, "shear_modulus_in_GPa": 31, "Young's_modulus_in_GPa": 81}, "notes_on_the_results": {"notes": ["Elastic constants in GPa (atoms relaxed under strains of about 1%, x along a and y in the plane of a and b): C₁₁ = 122, C₁₂ = 44.4, C₁₃ = 44.7, C₃₃ = 107, C₄₄ = 26.9, C₆₆ = 32.4, C₁₆ = −7.4.", "A polycrystal, by Hill's mean: bulk modulus 68.6 GPa, shear modulus 31.2 GPa, Young's modulus 81.2 GPa, Poisson's ratio 0.30."]}, "run_times": {"this_calculation": ["Our DFT code, BLYP relaxation in a fixed cell for the elastic constants, 4 runs (12 atoms, 128 k-points): from 12 s (5 steps) to 64 s (6 steps) on 16 vCPUs (Intel Xeon), summing to 1.8 min.", "Our DFT code, BLYP relaxation in a fixed cell for the elastic constants (12 atoms, 128 k-points, 1 step): 10 s on 4 vCPUs (Intel Xeon).", "Together these used 30 vCPU-minutes."]}}